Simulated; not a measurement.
{"material": "amorphous Sn₅₅Ga₃₅In₁₀ oxide", "family": "amorphous oxide semiconductors", "design": {"base": "Sn", "second": "In", "second_percent": 10, "third": "Ga", "third_percent": 35, "fourth": null, "fourth_percent": 0}, "nominal_atomic_percent": {"Ga": 12.61, "In": 3.6, "O": 63.96, "Sn": 19.82}, "method": "One cell of this glass, which learned potentials quenched from the melt and DFT then relaxed. One cell's values scatter about the glass's. Springs kept the hot anions from pairing. So fast a quench leaves more disorder than a real glass has, and the composition may really crystallise or unmix. VASP then calculated the cells in r²SCAN+rVV10 at one k-point, without spin. A cell counts as relaxed if no force is over 0.15 eV/Å. A learned potential proposes how the ions follow a strain or a field, and directions in which it slides are pinned. That can leave one cell's modulus a fifth too high. The moduli are Voigt's averages, an upper bound. Neighbours are counted within 1.32 times the cation's usual distance to its three nearest anions, and their means are over the cations. The mean bond length averages each kind of bond's median. The formation energy is from the elements' crystals and molecules, whose runs had their own cutoff and k-meshes, with no correction. The electrons' responses are plain r²SCAN's. ε∞ is from our DFT code, by perturbation theory on a 3×3×3 mesh, with the cells as VASP had relaxed them. The ions' part of κ is VASP's, with Born charges from a finite field at one k-point. The spectrum is VASP's, of independent electrons on a 3×3×3 mesh, with the empty bands raised by HSE06's shift. Tauc's line is fitted where α is 30,000 to 200,000 per cm, and no gap is given where it ends well below the cells' lowest transitions. The index is at 633 nm, from our DFT code's ε∞, with that spectrum's dispersion.", "check_against_measurements": {"summary": "Against measurements on dense films and bulk glasses of oxides and oxynitrides, this method's mean error, and its root-mean-square error in a change, were: density 1% low and 5% (45 cases); Young's modulus 18% low and 21% (29 cases); index 1% high and 3% (34 cases); dielectric constant κ 3% low and 37% (76 cases); Tauc gap 13% low and 23% (31 cases, and 1 with no value). Over amorphous materials of all sorts, they were 1% high and 2% for 50 bond lengths, and 1% high and 13% for 53 coordination numbers. No formation energy or thermal conductivity was compared. Those cases had ε∞ from VASP's finite field at one k-point, so the index and κ with our DFT code's ε∞ haven't been compared with measurements.", "properties": {"density": {"bar": "met", "least_change_taken_as_resolved": "12%"}, "Young's modulus": {"bar": "missed, with an error in a change of 21% (23% among films), against a bar of 11% and 64% for predicting no change", "least_change_taken_as_resolved": "26%"}, "refractive index": {"bar": "missed, with an error in a change of 4.1% among films, against a bar of 3.5% and 19% for predicting no change", "least_change_taken_as_resolved": "7%"}, "dielectric constant κ": {"bar": "missed, with an error in a change of 37% (45% among films), against a bar of 15% and 90% for predicting no change", "least_change_taken_as_resolved": "57%"}, "mean bond length": {"bar": "missed, with an error in a change of 2.7% among films, against a bar of 2% and 22% for predicting no change", "least_change_taken_as_resolved": "4%"}, "mean coordination number": {"bar": "missed, with an error in a change of 13% (15% among films), against a bar of 10% and 69% for predicting no change", "least_change_taken_as_resolved": "17%"}}}, "atoms_in_the_cell": {"Ga": 13, "In": 3, "O": 64, "Sn": 20}, "density_g_per_cm3": 6.344, "youngs_modulus_gpa": 123.969, "mean_coordination": 5.583, "mean_bond_length_angstrom": 2.024, "formation_energy_ev_per_atom": -1.83, "static_dielectric_constant": 14.895, "refractive_index": 2.105, "bulk_modulus_gpa": 113.556, "shear_modulus_gpa": 47.027, "electronic_dielectric_constant": 4.223, "hse06_gap_between_levels_at_gamma_ev": 2.352, "failures": [], "structure_from_the_learned_potential": {"cubic_cell_side_angstrom": 10.699, "positions_angstrom": {"Ga": [[9.567, 8.222, 9.259], [0.583, 6.376, 6.293], [3.399, 5.252, 5.456], [0.796, 9.354, 5.318], [7.1, 7.3, 0.595], [6.195, 10.684, 6.636], [8.618, 5.174, 5.477], [6.056, 3.469, 4.757], [6.343, 9.449, 2.934], [6.732, 6.393, 3.321], [8.786, 2.881, 3.162], [4.156, 7.635, 4.286], [0.428, 0.252, 8.175]], "In": [[0.159, 2.149, 5.716], [4.199, 8.524, 0.057], [9.712, 2.44, 0.113]], "O": [[3.592, 7.097, 5.93], [8.053, 3.335, 9.435], [8.343, 4.576, 7.153], [5.303, 3.708, 2.151], [6.65, 10.013, 4.857], [10.621, 8.685, 1.696], [3.422, 4.644, 7.322], [1.944, 2.594, 6.791], [3.529, 2.393, 8.822], [5.747, 7.354, 9.877], [2.387, 5.029, 9.657], [5.947, 7.865, 3.992], [7.215, 2.309, 3.986], [9.762, 1.439, 3.938], [0.111, 6.03, 2.215], [10.317, 9.84, 9.396], [0.977, 1.67, 9.365], [6.116, 3.243, 6.619], [4.871, 4.726, 10.456], [6.995, 5.119, 4.574], [10.693, 0.797, 1.119], [5.762, 6.114, 7.53], [8.425, 8.491, 0.018], [1.181, 7.974, 3.913], [3.684, 8.984, 3.162], [7.943, 0.843, 6.367], [2.695, 9.717, 5.563], [2.227, 4.525, 1.78], [3.978, 5.91, 3.649], [7.3, 9.631, 8.451], [2.844, 1.798, 0.832], [0.258, 5.11, 7.603], [9.712, 9.249, 4.594], [1.629, 10.613, 3.351], [10.672, 4.145, 10.018], [8.343, 0.737, 10.56], [8.088, 10.179, 2.555], [4.226, 3.643, 5.04], [9.876, 2.35, 7.553], [5.136, 9.115, 7.137], [0.02, 3.169, 1.989], [4.666, 10.444, 9.96], [4.633, 0.937, 5.887], [6.017, 6.053, 1.663], [1.566, 5.364, 5.068], [2.268, 10.247, 8.31], [8.198, 7.16, 2.541], [1.069, 8.07, 6.79], [6.003, 8.796, 1.233], [8.556, 7.16, 8.121], [10.53, 6.721, 9.87], [9.634, 4.09, 4.352], [8.24, 3.318, 1.467], [1.347, 2.786, 4.147], [9.725, 6.609, 5.207], [5.248, 0.281, 2.853], [3.346, 1.861, 3.265], [0.236, 0.122, 6.358], [3.323, 7.557, 8.9], [2.828, 7.026, 1.087], [7.841, 5.663, 10.466], [5.939, 1.992, 0.232], [6.225, 1.323, 8.139], [2.522, 9.732, 0.521]], "Sn": [[4.247, 5.749, 8.814], [1.496, 3.578, 8.489], [2.852, 0.727, 9.83], [3.669, 0.157, 4.238], [9.34, 10.043, 0.912], [1.12, 5.728, 0.382], [8.411, 0.134, 4.523], [1.365, 1.675, 2.401], [6.558, 0.326, 9.797], [4.099, 2.639, 6.895], [4.084, 5.317, 1.715], [7.828, 2.551, 7.509], [3.094, 8.674, 7.249], [0.784, 4.53, 3.378], [1.879, 8.892, 2.208], [4.677, 1.856, 1.771], [9.209, 5.265, 8.913], [6.532, 7.838, 8.072], [6.733, 3.992, 0.34], [9.931, 7.614, 3.351]]}}, "structure_relaxed_by_dft": {"cubic_cell_side_angstrom": 10.676, "positions_angstrom": {"Ga": [[9.583, 8.245, 9.172], [0.571, 6.377, 6.275], [3.382, 5.225, 5.452], [0.795, 9.358, 5.286], [7.114, 7.289, 0.584], [6.2, 10.629, 6.653], [8.589, 5.154, 5.471], [6.038, 3.423, 4.737], [6.342, 9.412, 2.925], [6.698, 6.359, 3.302], [8.789, 2.867, 3.136], [4.132, 7.618, 4.316], [0.327, 0.408, 8.122]], "In": [[0.145, 2.188, 5.699], [4.192, 8.506, 0.061], [9.721, 2.439, 0.099]], "O": [[3.549, 7.073, 5.958], [8.04, 3.319, 9.423], [8.383, 4.506, 7.144], [5.301, 3.705, 2.172], [6.642, 9.975, 4.859], [10.601, 8.655, 1.679], [3.413, 4.631, 7.332], [1.927, 2.589, 6.798], [3.535, 2.382, 8.827], [5.74, 7.339, 9.824], [2.402, 5.048, 9.672], [5.932, 7.839, 3.99], [7.21, 2.259, 3.953], [9.769, 1.423, 3.906], [0.079, 6.014, 2.215], [10.286, 9.886, 9.347], [0.982, 1.732, 9.399], [6.113, 3.227, 6.614], [4.872, 4.696, 10.422], [6.981, 5.072, 4.544], [0.004, 0.789, 1.125], [5.772, 6.069, 7.496], [8.417, 8.488, 10.635], [1.173, 7.943, 3.909], [3.69, 8.953, 3.145], [7.932, 0.862, 6.34], [2.706, 9.68, 5.547], [2.214, 4.517, 1.778], [3.982, 5.886, 3.656], [7.271, 9.622, 8.372], [2.833, 1.782, 0.851], [0.278, 5.094, 7.592], [9.672, 9.227, 4.579], [1.616, 10.571, 3.363], [10.645, 4.184, 10.025], [8.321, 0.742, 10.538], [8.088, 10.143, 2.537], [4.206, 3.605, 5.044], [9.868, 2.212, 7.611], [5.102, 9.063, 7.116], [0.012, 3.163, 1.996], [4.636, 10.406, 9.91], [4.635, 0.919, 5.894], [5.971, 6.07, 1.636], [1.55, 5.351, 5.058], [2.221, 10.281, 8.265], [8.159, 7.142, 2.501], [1.028, 8.079, 6.789], [6.016, 8.817, 1.182], [8.555, 7.145, 8.058], [10.528, 6.754, 9.829], [9.628, 4.044, 4.384], [8.232, 3.336, 1.452], [1.366, 2.789, 4.147], [9.681, 6.597, 5.184], [5.255, 0.275, 2.841], [3.344, 1.839, 3.282], [0.246, 0.161, 6.29], [3.297, 7.549, 8.902], [2.804, 7.023, 1.108], [7.828, 5.652, 10.429], [5.922, 1.977, 0.243], [6.217, 1.313, 8.157], [2.502, 9.715, 0.518]], "Sn": [[4.259, 5.757, 8.798], [1.545, 3.602, 8.498], [2.816, 0.715, 9.818], [3.695, 0.138, 4.237], [9.333, 10.02, 0.887], [1.103, 5.75, 0.389], [8.39, 0.147, 4.502], [1.354, 1.658, 2.422], [6.535, 0.289, 9.808], [4.097, 2.613, 6.901], [4.066, 5.3, 1.717], [7.81, 2.519, 7.525], [3.046, 8.678, 7.265], [0.786, 4.524, 3.371], [1.876, 8.865, 2.206], [4.665, 1.856, 1.781], [9.21, 5.275, 8.899], [6.529, 7.808, 8.018], [6.725, 3.97, 0.318], [9.889, 7.609, 3.334]]}}, "run_times": ["r²SCAN response to a field in our DFT code, 4 runs (97 to 100 atoms): 26 to 33 s each on one H100."]}